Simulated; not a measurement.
{"material": "amorphous Ta₆₃Zr₃₇ oxide", "family": "optical oxide films and glasses", "design": {"base": "Ta", "second": "Zr", "second_percent": 37, "third": null, "third_percent": 0, "fourth": null, "fourth_percent": 0}, "nominal_atomic_percent": {"O": 69.83, "Ta": 19.0, "Zr": 11.16}, "method": "One cell of this glass, which learned potentials quenched from the melt and DFT then relaxed. One cell's values scatter about the glass's. Springs kept the hot anions from pairing. So fast a quench leaves more disorder than a real glass has, and the composition may really crystallise or unmix. VASP then calculated the cells in r²SCAN+rVV10 at one k-point, without spin. A cell counts as relaxed if no force is over 0.15 eV/Å. A learned potential proposes how the ions follow a strain or a field, and directions in which it slides are pinned. That can leave one cell's modulus a fifth too high. The moduli are Voigt's averages, an upper bound. Neighbours are counted within 1.32 times the cation's usual distance to its three nearest anions, and their means are over the cations. The mean bond length averages each kind of bond's median. The formation energy is from the elements' crystals and molecules, whose runs had their own cutoff and k-meshes, with no correction. The electrons' responses are plain r²SCAN's. The spectrum is of independent electrons on a finer mesh, with the empty bands raised by HSE06's shift. Tauc's line is fitted where α is 30,000 to 200,000 per cm, and no gap is given where it ends well below the cells' lowest transitions. The index is at 633 nm, from ε∞ in a finite field, with that spectrum's dispersion.", "check_against_measurements": {"summary": "Against measurements on dense films and bulk glasses of oxides and oxynitrides, this method's mean error, and its root-mean-square error in a change, were: density 1% low and 5% (45 cases); Young's modulus 18% low and 21% (29 cases); index 1% high and 3% (34 cases); dielectric constant κ 3% low and 37% (76 cases); Tauc gap 13% low and 23% (31 cases, and 1 with no value). Over amorphous materials of all sorts, they were 1% high and 2% for 50 bond lengths, and 1% high and 13% for 53 coordination numbers. No formation energy or thermal conductivity was compared.", "properties": {"density": {"bar": "met", "least_change_taken_as_resolved": "12%"}, "Young's modulus": {"bar": "missed, with an error in a change of 21% (23% among films), against a bar of 11% and 64% for predicting no change", "least_change_taken_as_resolved": "26%"}, "refractive index": {"bar": "missed, with an error in a change of 4.1% among films, against a bar of 3.5% and 19% for predicting no change", "least_change_taken_as_resolved": "7%"}, "dielectric constant κ": {"bar": "missed, with an error in a change of 37% (45% among films), against a bar of 15% and 90% for predicting no change", "least_change_taken_as_resolved": "57%"}, "Tauc gap": {"bar": "missed, with an error in a change of 23%, against a bar of 9% and 39% for predicting no change", "least_change_taken_as_resolved": "26%"}, "mean bond length": {"bar": "missed, with an error in a change of 2.7% among films, against a bar of 2% and 22% for predicting no change", "least_change_taken_as_resolved": "4%"}, "mean coordination number": {"bar": "missed, with an error in a change of 13% (15% among films), against a bar of 10% and 69% for predicting no change", "least_change_taken_as_resolved": "17%"}}}, "known_limit": "In the comparison with measurements, five of nine films with much La or Zr had a calculated κ of 1.6 to 1.8 times the measured one, though two of LaLuO₃ had a third too little. So a rise in κ that comes from adding either may not be real.", "atoms_in_the_cell": {"O": 67, "Ta": 18, "Zr": 11}, "density_g_per_cm3": 6.782, "youngs_modulus_gpa": 89.167, "mean_coordination": 5.897, "mean_bond_length_angstrom": 2.037, "formation_energy_ev_per_atom": -3.235, "bulk_modulus_gpa": 80.649, "shear_modulus_gpa": 33.885, "failures": [], "structure_from_the_learned_potential": {"cubic_cell_side_angstrom": 10.973, "positions_angstrom": {"O": [[4.778, 1.188, 2.391], [0.279, 8.545, 9.016], [2.694, 8.345, 3.674], [10.637, 10.758, 7.422], [1.302, 10.776, 9.808], [2.473, 2.746, 3.087], [10.92, 9.394, 5.043], [1.887, 1.561, 7.638], [2.352, 4.979, 6.534], [5.048, 7.59, 6.999], [6.238, 1.981, 8.263], [10.402, 9.34, 0.927], [7.355, 7.029, 1.165], [3.723, 9.152, 9.362], [5.913, 8.407, 4.482], [10.187, 1.632, 5.324], [2.163, 7.317, 0.81], [1.05, 10.556, 3.002], [8.536, 6.071, 9.499], [6.18, 10.322, 9.651], [7.748, 0.413, 6.199], [1.938, 9.615, 6.845], [2.034, 1.015, 4.812], [4.97, 7.383, 2.121], [7.033, 4.4, 1.531], [7.617, 2.32, 2.912], [9.048, 4.234, 3.95], [9.541, 7.809, 7.482], [8.902, 10.104, 9.356], [1.497, 1.956, 0.877], [4.561, 10.381, 7.264], [9.811, 5.508, 1.877], [6.048, 7.438, 9.635], [0.355, 3.485, 6.779], [4.982, 3.423, 3.58], [6.191, 5.006, 6.355], [7.027, 10.842, 3.92], [8.482, 8.534, 3.229], [4.154, 3.455, 7.995], [3.608, 2.982, 5.524], [0.82, 7.252, 6.232], [3.979, 0.982, 9.915], [7.187, 6.226, 4.422], [0.797, 4.391, 0.446], [2.844, 3.633, 10.081], [0.469, 5.54, 8.377], [9.133, 3.503, 0.126], [0.312, 2.713, 9.165], [3.66, 9.868, 1.223], [10.05, 0.859, 10.929], [10.385, 2.674, 2.2], [4.049, 10.554, 4.472], [10.742, 6.828, 10.851], [9.064, 1.797, 8.061], [6.148, 1.818, 0.314], [0.279, 7.454, 2.803], [0.833, 4.91, 4.431], [4.397, 3.574, 0.963], [6.441, 9.697, 1.484], [6.888, 9.469, 7.332], [9.566, 0.319, 3.346], [5.425, 1.356, 5.376], [4.1, 6.048, 4.578], [6.018, 4.625, 9.976], [7.543, 2.932, 5.609], [9.445, 5.372, 6.412], [2.281, 5.164, 2.272]], "Ta": [[5.553, 6.697, 5.439], [10.7, 1.709, 7.253], [6.783, 8.25, 2.522], [2.448, 3.567, 1.102], [6.976, 6.111, 10.505], [0.006, 8.924, 6.901], [3.881, 1.539, 4.149], [5.347, 8.915, 8.495], [5.904, 2.861, 2.049], [10.768, 2.554, 10.954], [3.336, 8.214, 1.941], [8.213, 1.165, 4.454], [8.046, 4.78, 5.367], [10.28, 6.805, 9.038], [0.482, 5.414, 6.188], [0.638, 6.221, 1.462], [10.571, 10.09, 10.233], [8.882, 3.945, 2.011]], "Zr": [[2.809, 10.836, 8.518], [5.569, 2.96, 6.608], [10.313, 9.247, 2.951], [2.114, 9.896, 4.803], [2.823, 4.496, 4.379], [5.166, 10.968, 0.392], [7.627, 0.276, 8.294], [0.42, 1.41, 3.493], [2.089, 3.552, 8.115], [4.888, 2.906, 9.84], [5.936, 10.262, 5.61]]}}, "structure_relaxed_by_dft": {"cubic_cell_side_angstrom": 10.93, "positions_angstrom": {"O": [[4.772, 1.206, 2.409], [0.269, 8.473, 8.957], [2.684, 8.281, 3.666], [10.587, 10.729, 7.391], [1.293, 10.713, 9.784], [2.438, 2.714, 3.067], [10.851, 9.402, 5.024], [1.876, 1.556, 7.631], [2.362, 5.001, 6.444], [5.036, 7.543, 7.025], [6.193, 1.973, 8.224], [10.322, 9.258, 0.913], [7.4, 7.032, 1.198], [3.737, 9.124, 9.409], [5.898, 8.382, 4.494], [10.137, 1.622, 5.298], [2.161, 7.303, 0.776], [1.056, 10.502, 2.978], [8.512, 5.997, 9.483], [6.18, 10.291, 9.64], [7.733, 0.397, 6.171], [1.911, 9.554, 6.839], [2.006, 0.994, 4.812], [4.974, 7.363, 2.109], [6.983, 4.438, 1.469], [7.583, 2.357, 2.881], [9.047, 4.241, 3.939], [9.465, 7.765, 7.455], [8.864, 10.013, 9.285], [1.468, 1.915, 0.859], [4.534, 10.323, 7.273], [9.765, 5.519, 1.849], [6.048, 7.389, 9.684], [0.41, 3.455, 6.673], [4.923, 3.466, 3.569], [6.198, 4.986, 6.353], [6.967, 10.819, 3.891], [8.444, 8.521, 3.304], [4.132, 3.497, 7.95], [3.569, 2.961, 5.511], [0.788, 7.242, 6.153], [3.959, 0.984, 9.889], [7.188, 6.214, 4.422], [0.769, 4.359, 0.456], [2.81, 3.625, 10.034], [0.533, 5.48, 8.314], [9.068, 3.489, 0.114], [0.289, 2.72, 9.103], [3.619, 9.879, 1.277], [9.961, 0.829, 10.862], [10.335, 2.679, 2.166], [4.026, 10.499, 4.47], [10.726, 6.773, 10.775], [9.024, 1.814, 8.051], [6.125, 1.825, 0.327], [0.284, 7.433, 2.791], [0.842, 4.906, 4.341], [4.373, 3.565, 0.937], [6.446, 9.686, 1.476], [6.86, 9.431, 7.332], [9.523, 0.341, 3.294], [5.391, 1.348, 5.363], [4.105, 6.06, 4.549], [6.005, 4.589, 9.901], [7.491, 2.91, 5.541], [9.434, 5.321, 6.447], [2.315, 5.152, 2.235]], "Ta": [[5.55, 6.679, 5.453], [10.671, 1.717, 7.24], [6.771, 8.236, 2.53], [2.426, 3.534, 1.081], [6.985, 6.02, 10.539], [10.905, 8.889, 6.874], [3.844, 1.515, 4.148], [5.36, 8.841, 8.538], [5.864, 2.873, 2.04], [10.697, 2.52, 10.897], [3.328, 8.189, 1.929], [8.177, 1.17, 4.431], [8.036, 4.763, 5.365], [10.244, 6.718, 8.965], [0.486, 5.396, 6.098], [0.656, 6.198, 1.444], [10.522, 10.013, 10.181], [8.841, 3.952, 1.997]], "Zr": [[2.809, 10.778, 8.488], [5.534, 2.962, 6.581], [10.261, 9.214, 2.936], [2.095, 9.831, 4.792], [2.856, 4.498, 4.337], [5.144, 10.925, 0.41], [7.606, 0.284, 8.273], [0.428, 1.409, 3.463], [2.073, 3.587, 8.062], [4.857, 2.896, 9.789], [5.917, 10.217, 5.613]]}}, "run_times": ["melt and quench on the learned potential PET-MAD-S 1.6 (with VASP's single points, to correct its pressure), 6 runs (96 to 103 atoms): 4,126 to 9,332 s each on 4 vCPUs (AMD EPYC, Intel Xeon).", "r²SCAN+rVV10 relaxation in VASP, 6 runs (96 to 103 atoms): 479 to 1,130 s each on 16 vCPUs (AMD EPYC).", "r²SCAN response to a field in VASP, 4 runs (96 to 103 atoms): 1,550 to 2,889 s each on 16 vCPUs (AMD EPYC, Intel Xeon).", "r²SCAN+rVV10 force constants in VASP, 4 runs (96 to 103 atoms): 409 to 941 s each on 16 vCPUs (AMD EPYC, Intel Xeon).", "r²SCAN+rVV10 elastic constants in VASP, 6 runs (96 to 103 atoms): 674 to 1,618 s each on 16 vCPUs (AMD EPYC, Intel Xeon).", "HSE06 levels in VASP, 4 runs (96 to 103 atoms): 156 to 503 s each on 16 vCPUs (AMD EPYC, Intel Xeon).", "r²SCAN optical spectrum in VASP, 4 runs (96 to 103 atoms): 439 to 1,240 s each on 16 vCPUs (AMD EPYC, Intel Xeon)."]}